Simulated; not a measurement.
{"formula": "ScZr2Ru5B2", "space_group": "P4/mbm", "property": "relaxed structure and formation energy", "method": {"name": "r²SCAN", "program": "dft", "known_error": "On alloys and other crystals with few anions or none in our tests, it missed measured formation enthalpies by 0.05 eV per atom and volumes by 1.5% on average. Its competing phases and elements may have used any of our builds. Put on one zero, their energies agreed within 0.13 meV per atom in nine of ten, but about one magnetic run in fifty ended in another state."}, "notes": ["A learned potential took the relaxation's first steps, and DFT finished it. No distortion of lower symmetry was looked for, except any that an order of spins or orbitals brings, so the crystal may be unstable against one.", "The hull is built from a list of measured and predicted phases of these elements, in the same method. Most of those were relaxed by a learned potential and then loosely by DFT, which in a few left the potential's cell as it was.", "In our tests the cohesive energies of 22 transition metals missed by 0.4 eV per atom on average, and a compound carries its elements' errors in proportion.", "The states at the Fermi level are averaged over about 0.1 eV.", "A label such as Ru1 counts that element's sites, in the structure's order.", "Our list of phases has no other structure of this formula, so none was compared."], "structure": {"cell": {"a": 9.433, "c": 3.123}, "sites": [["Sc", "2a", 0, 0, 0], ["Zr", "4g", 0.1744, 0.6744, 0], ["Ru", "2c", 0, 0.5, 0.5], ["Ru", "8j", 0.0729, 0.2202, 0.5], ["B", "4g", 0.376, 0.876, 0]], "relaxed_in": "r²SCAN", "before_relaxation": {"source": "a calculated one from the Alexandria database", "space_group": "P4/mbm", "cell": {"a": 9.518, "c": 3.132}, "sites": [["Sc", "2a", 0, 0, 0], ["Zr", "4g", 0.175, 0.675, 0], ["Ru", "2c", 0, 0.5, 0.5], ["Ru", "8j", 0.0725, 0.2202, 0.5], ["B", "4g", 0.3765, 0.8765, 0]]}}, "values": {"formation_energy_eV_per_atom": -0.64, "energy_above_hull_meV_per_atom": 33, "cohesive_energy_eV_per_atom": 6.57, "band_gap_eV": 0.0, "states_at_fermi_level_per_eV_per_atom": 0.62, "unenhanced_sommerfeld_coefficient_mJ_per_K2_per_mol_of_atoms": 1.47, "density_g_per_cm3": 9.01, "volume_Å3_per_atom": 13.9, "magnetic_order": "none", "dimensions_of_bonding": 3, "is_polar": false, "nearest_neighbours_Å": {"Ru–B": 2.2, "Sc–Ru": 2.69, "Zr–B": 2.69}, "neighbours": {"Sc": "8 Ru at 2.69 Å, 2 Sc at 3.12 Å and 4 Zr at 3.48 Å", "Zr": "3 B (1 at 2.69 and 2 at 2.86 Å), 10 Ru (2 at 2.80, 4 at 2.88 and 4 at 2.98 Å), 2 Zr at 3.12 Å and 2 Sc at 3.48 Å", "Ru1": "4 B at 2.28 Å, 6 Ru (4 at 2.73 and 2 at 3.12 Å) and 4 Zr at 2.80 Å", "Ru2": "2 B at 2.20 Å (91° apart), 2 Sc at 2.69 Å, 6 Ru (2 at 2.73 to 2.76 and 4 at 3.09 to 3.12 Å) and 4 Zr (2 at 2.88 and 2 at 2.98 Å)", "B": "6 Ru (4 at 2.20 and 2 at 2.28 Å) and 3 Zr (1 at 2.69 and 2 at 2.86 Å)"}, "lowest_mixture_of_other_formulas": [{"formula": "Sc2Ru5B4", "space_group": "Pbam", "share_of_atoms": 0.367, "formation_energy_eV_per_atom": -0.683, "structure_is_from": "the Materials Project"}, {"formula": "Zr3Ru5B2", "space_group": "P4/mbm", "share_of_atoms": 0.333, "formation_energy_eV_per_atom": -0.678, "structure_is_from": "Alexandria"}, {"formula": "ScZr3Ru4", "space_group": "R-3m", "share_of_atoms": 0.267, "formation_energy_eV_per_atom": -0.736, "structure_is_by_analogy": true}, {"formula": "Ru", "share_of_atoms": 0.033}], "energy_above_that_mixture_meV_per_atom": 33}, "notes_on_the_results": {"notes": ["The formation energy is relative to hcp Sc (ferromagnetic in r²SCAN, unlike the real metal; the moments lower that metal by about 40 meV per Sc atom), ω-Zr (lower in r²SCAN than its usual form), hcp Ru and α-rhombohedral B.", "No lower state came from starting with parallel or opposed spins."]}, "run_times": {"relaxation_and_ground_state": ["The learned potential PET-MAD, first guess at the structure, which DFT may not use (20 atoms): 12 s on 4 vCPUs (AMD EPYC).", "r²SCAN single point, 7 runs (20 atoms): from 13 s (112 k-points, light settings) to 32 s (112 k-points, spin-polarised, light settings) on 4 vCPUs (Intel Xeon), summing to 2.7 min.", "r²SCAN single point, 6 runs: from 8 s (20 atoms, 112 k-points, spin-polarised, light settings) to 33 s (40 atoms, 72 k-points, spin-polarised, light settings) on 16 vCPUs, summing to 1.7 min.", "r²SCAN relaxation (20 atoms, 144 k-points, 5 steps): 14 s on 16 vCPUs (Intel Xeon).", "r²SCAN single point with band energies (20 atoms, 162 k-points, bands at 108 k-points): 16 s on 16 vCPUs (AMD EPYC).", "Together these used 47 vCPU-minutes."]}}